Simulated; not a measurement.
{"formula": "Hf2PdPtSn2", "space_group": "Pm", "property": "elastic stiffness", "method": {"name": "r²SCAN, from the stresses under strains of about 1% with the atoms relaxed, at 0 K", "program": "dft", "known_error": "In our tests of r²SCAN on semiconductors and insulators without moments, the bulk modulus was typically 6% from the measured one (167 crystals), and the shear modulus 4%, mostly too high (57)."}, "notes": ["The constants are the independent ones, in Voigt's notation, with x along a and y in the plane of a and b.", "The first three moduli are a polycrystal's, as Hill's means of Reuss's and Voigt's bounds, and they give the sound speeds and the Debye temperature. The hydrostatic bulk modulus is a single crystal's, in the limit of zero pressure. The minimum conductivity is Cahill's estimate of what vibrations alone would carry in the same solid fully disordered, at high temperature, and isn't the crystal's.", "An elastically stable crystal can still have unstable vibrations.", "The values leave out spin–orbit coupling.", "The remaining notes are on the crystal's structure and ground state.", "In an intermetallic compound, boride, carbide or silicide of a transition metal, the gap in r²SCAN can be too wide as well as too narrow."], "structure": {"cell": {"a": 7.759, "b": 4.479, "c": 14.855, "beta": 100.01}, "sites": [["Hf", "1a", 0, 0, 0], ["Hf", "1a", 0.2494, 0, 0.7495], ["Hf", "1a", 0.4985, 0, 0.4989], ["Hf", "1a", 0.7491, 0, 0.2496], ["Hf", "1b", 0.2476, 0.5, 0.2489], ["Hf", "1b", 0.4968, 0.5, 0.9987], ["Hf", "1b", 0.7471, 0.5, 0.7489], ["Hf", "1b", 0.9978, 0.5, 0.4989], ["Pd", "1a", 0.4358, 0, 0.3113], ["Pd", "1a", 0.6857, 0, 0.0618], ["Pd", "1a", 0.9357, 0, 0.8118], ["Pd", "1b", 0.9357, 0.5, 0.3115], ["Pt", "1a", 0.186, 0, 0.5619], ["Pt", "1b", 0.1862, 0.5, 0.062], ["Pt", "1b", 0.4358, 0.5, 0.8115], ["Pt", "1b", 0.6855, 0.5, 0.5617], ["Sn", "1a", 0.123, 0, 0.3729], ["Sn", "1a", 0.3764, 0, 0.1252], ["Sn", "1a", 0.6264, 0, 0.8754], ["Sn", "1a", 0.8739, 0, 0.6254], ["Sn", "1b", 0.1203, 0.5, 0.8734], ["Sn", "1b", 0.3728, 0.5, 0.6239], ["Sn", "1b", 0.6226, 0.5, 0.3727], ["Sn", "1b", 0.8708, 0.5, 0.1245]], "relaxed_in": "r²SCAN", "starting_structure": "a calculated one from the Open Quantum Materials Database"}, "values": {"bulk_modulus_GPa": 143, "shear_modulus_GPa": 68.7, "young_modulus_GPa": 178, "poisson_ratio": 0.29, "elastically_stable": true, "elastic_constants_GPa": {"C11": 241, "C12": 98.6, "C13": 91.0, "C22": 241, "C23": 91.0, "C33": 248, "C44": 63.6, "C55": 63.6, "C66": 71.1, "C15": -10.5, "C25": 10.4, "C35": 0.0, "C46": 10.5}, "density_g_per_cm3": 11.7, "hydrostatic_bulk_modulus_GPa": 143, "bulk_modulus_bounds_GPa": [143, 143], "shear_modulus_bounds_GPa": [67.8, 69.6], "universal_anisotropy_index": 0.14, "bulk_over_shear_modulus": 2.09, "young_moduli_along_x_y_z_GPa": [184, 184, 199], "linear_compressibilities_along_x_y_z_per_TPa": [2.32, 2.32, 2.33], "longitudinal_sound_speed_km_per_s": 4.48, "transverse_sound_speed_km_per_s": 2.42, "mean_sound_speed_km_per_s": 2.7, "debye_temperature_K": 291, "minimum_lattice_thermal_conductivity_W_per_m_K": 0.68}, "ground_state": {"method": "r²SCAN", "program": "dft", "energy_above_hull_meV_per_atom": 1, "magnetic_order": "none"}, "run_times": {"this_property": ["r²SCAN relaxation in a fixed cell for the elastic constants, 8 runs (24 atoms, 120 k-points, 4 steps): 2.4 to 7.3 min each on 16 vCPUs (Intel Xeon), summing to 39 min."]}}